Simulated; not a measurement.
{"formula": "SrCaSi", "space_group": "F-43m", "property": "refractive index and optical absorption", "method": {"name": "r²SCAN by independent particles, moved to HSE06's gap, without excitons, local fields, phonons or spin–orbit coupling", "program": "dft", "known_error": "In our tests on 54 crystals with direct gaps over 1.2 eV, it missed the refractive index measured below the gap by 3% on average, while Abbe numbers were about a quarter too high, and absorption near the edge was often only half the measured."}, "caution": "Some of these results are doubtful; see the notes after them.", "structure": {"cell": {"a": 7.401}, "sites": [["Sr", "4a", 0, 0, 0], ["Ca", "4b", 0.5, 0.5, 0.5], ["Si", "4c", 0.25, 0.25, 0.25]], "relaxed_in": "r²SCAN", "starting_structure": "a calculated one from the Open Quantum Materials Database"}, "values": {"refractive_index_at_long_wavelengths": 3.15, "electronic_permittivity": 9.91, "refractive_index_at_589_nm": 3.28, "abbe_number": null, "onset_of_direct_absorption_at_1_per_μm_eV": 0.92, "onset_above_band_gap_eV": 0.0, "onset_of_direct_absorption_at_10_per_μm_eV": 1.38, "direct_absorption_at_589_nm_per_μm": 11, "efficiency_of_an_ideal_solar_cell_0.5_μm_thick_by_direct_absorption_percent": 29.8}, "ground_state": {"method": "r²SCAN", "program": "dft", "energy_above_hull_meV_per_atom": 62, "magnetic_order": "none"}, "notes_on_the_results": {"notes": ["Every transition is moved up by 0.25 eV, which makes the least direct gap 0.91 eV, as in HSE06. That is also its band gap.", "The transition across r²SCAN's least direct gap, at X, is weak: its Kane energy 2|p|²/m is 0.59 eV, as a mean over polarisations. That is summed over the 2 transitions within about 0.03 eV of the lowest. The first transition at that point whose mean Kane energy is 1 eV or more lies 1.31 eV higher.", "Up to 8 eV, the mean ε₂, smoothed by 0.1 eV, has 5 peaks, of which the lowest in energy and the most prominent are 5.3 at 1.6 eV, 15 at 2.9 eV, 7.0 at 4.4 eV and 8.0 at 5.1 eV.", "Light of 589 nm lies above the direct gap, so the index there is the real part of a complex one, which we haven't tested and which can change fast with the wavelength. The index rises by 0.7872 from 656 to 486 nm, for an Abbe number of 2.9, which doesn't count, since the crystal absorbs at or near those wavelengths.", "Sunlight (AM1.5G) offers 52.1 mA/cm² above the band gap of 0.91 eV, of which a film 500 nm thick on a mirror, with no reflection at its front, absorbs 51.8. With only the radiative loss of a perfect absorber with that gap, a film's efficiency would be 29.8%.", "The onsets share the error of HSE06's gap. In our tests on 27 semiconductors to which it gave under 1 eV, HSE06 missed the measured gap by 0.2 eV on average.", "The remaining notes are on the crystal's structure and ground state.", "The crystal lies 62 meV per atom above another structure of this formula, a measured one (COD 1528697) in space group Pnma.", "At its size, the gap in r²SCAN is typically 20 to 40% too narrow, by our tests, and can be under half the real one."]}, "run_times": {"this_property": ["HSE06 single point with band energies, 2 runs (3 atoms, 5×5×5 k-mesh): 9 s (bands at 1 k-point) and 14 s (bands at 3 k-points) on 16 vCPUs (Intel Xeon).", "r²SCAN single point with independent-particle optics (3 atoms, 7×7×7 k-mesh, 41 bands, k·p interpolation between the k-points): 15 s on 4 vCPUs (Intel Xeon).", "r²SCAN single point with independent-particle optics (3 atoms, 7×7×7 k-mesh, 1 k-point for the optics, 16 empty bands): 6 s on 4 vCPUs (Intel Xeon).", "Together these used 7.5 vCPU-minutes."]}}